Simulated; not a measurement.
{"formula": "Y3Zn4Sn2", "space_group": "C2/m", "property": "electric field gradients and quadrupole couplings", "method": {"name": "r²SCAN", "program": "dft", "known_error": "In our tests on 74 crystals, 83 quadrupole couplings of various elements lay typically 10% from the measured ones, and within 25% four times in five, though small ones can be far off."}, "notes": ["The gradients are for atoms at rest. Vzz is the tensor's principal value of largest size. A coupling is the size of eQVzz/h, for the isotope's tabulated quadrupole moment Q (Stone, IAEA, INDC(NDS)-0833, 2021). A site's number counts its element's sites in the structure's order.", "Spin–orbit coupling is left out, which can move the gradients at and beside Sn. In our tests it moved some heavy elements' by next to nothing, and Bi's in Bi₂Se₃ by over half."], "caution": "Some of these results are doubtful; see the notes after them.", "structure": {"cell": {"a": 11.042, "b": 4.448, "c": 8.557, "beta": 109.63}, "sites": [["Y", "2a", 0, 0, 0], ["Y", "4i", 0.3304, 0, 0.3337], ["Zn", "4i", 0.0156, 0, 0.3628], ["Zn", "4i", 0.2476, 0, 0.9309], ["Sn", "4i", 0.3857, 0, 0.7226]], "relaxed_in": "r²SCAN", "starting_structure": "a calculated one from the Alexandria database"}, "values": {"sites": {"Y1": {"Vzz_1e21_V_per_m2": 3.2, "asymmetry": 0.78}, "Y2": {"Vzz_1e21_V_per_m2": 2.2, "asymmetry": 0.01}, "Zn1": {"Vzz_1e21_V_per_m2": -3.36, "asymmetry": 0.53, "Vzz_axis": "towards a neighbouring Zn", "isotope": "67Zn", "quadrupole_coupling_size_MHz": 9.92, "highest_NQR_line_MHz": 2.84}, "Zn2": {"Vzz_1e21_V_per_m2": 4.23, "asymmetry": 0.94, "Vzz_axis": "at 85° to its shortest bond (to Zn)", "isotope": "67Zn", "quadrupole_coupling_size_MHz": 12.5, "highest_NQR_line_MHz": 3.33}, "Sn": {"Vzz_1e21_V_per_m2": -5.85, "asymmetry": 0.68}}}, "ground_state": {"method": "r²SCAN", "program": "dft", "energy_above_hull_meV_per_atom": 19, "magnetic_order": "none"}, "notes_on_the_results": {"notes": ["At Y1, Y2 and Sn, a coarser mesh of k-points may change the gradient by up to a quarter, or by 0.04 × 10²¹ V/m² where it is small.", "Where the asymmetry is near 1, Vzz's sign and axis say little."]}, "run_times": {"this_property": ["r²SCAN single point with electric field gradients, 2 runs (9 atoms): 19 s (972 k-points) and 42 s (2,304 k-points) on 16 vCPUs (AMD EPYC)."]}}